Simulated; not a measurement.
{"formula": "Zn3Ni4Sb2O12", "space_group": "C2/c", "property": "electric field gradients and quadrupole couplings", "method": {"name": "r²SCAN+U (U = 2.4 eV on Ni)", "program": "our DFT code", "known_error": "In our tests on 74 crystals, none a known magnet or with a U, 83 quadrupole couplings lay typically 10% from the measured ones, but small ones can be far off, and in four salts with nearly degenerate d orbitals Fe's Mössbauer splittings were mostly 1.6 to 3 times too large."}, "notes": ["The gradients are for atoms at rest. Vzz is the tensor's principal value of largest size. A coupling is the size of eQVzz/h, for the isotope's tabulated quadrupole moment Q (Stone, IAEA, INDC(NDS)-0833, 2021). A site's number counts its element's sites in the structure's order.", "Spin–orbit coupling is left out, which can move the gradients at and beside Sb. In our tests it moved some heavy elements' by next to nothing, and Bi's in Bi₂Se₃ by over half.", "The gradients are those of the magnetic state, whose order, uneven filling of the orbitals or slight distortion can give a site a gradient or an asymmetry that the structure's symmetry forbids. Where it makes a site's atoms differ, the largest is given. An NQR line leaves out the hyperfine field of that order, which would split it.", "The remaining notes are on the crystal's structure and ground state.", "In our tests on oxides of divalent Mn or Ni, the gap in r²SCAN with a U was mostly too narrow, by up to 1.8 eV.", "r²SCAN+U can choose the wrong magnetic order, or give one to a crystal that really has none."], "caution": "Some of these results are doubtful; see the notes after them.", "structure": {"cell": {"a": 8.542, "b": 8.547, "c": 13.334, "beta": 107.25}, "sites": [["Zn", "4e", 0, 0.8615, 0.25], ["Zn", "8f", 0.1568, 0.3587, 0.5759], ["Ni", "4a", 0, 0, 0], ["Ni", "4c", 0.25, 0.25, 0], ["Ni", "8f", 0.08, 0.2428, 0.1631], ["Sb", "8f", 0.1734, 0.4946, 0.3368], ["O", "8f", 0.0175, 0.2342, 0.0072], ["O", "8f", 0.0737, 0.4929, 0.1752], ["O", "8f", 0.0981, 0.0011, 0.1672], ["O", "8f", 0.1575, 0.2643, 0.328], ["O", "8f", 0.1762, 0.2743, 0.8362], ["O", "8f", 0.2471, 0.4975, 0.9909]], "relaxed_in": "r²SCAN+U (U = 2.4 eV on Ni)", "starting_structure": "a calculated one from the Materials Project"}, "values": {"sites": {"Zn1": {"Vzz_1e21_V_per_m2": 2.07, "asymmetry": 0.09, "isotope": "67Zn", "quadrupole_coupling_size_MHz": 6.12, "highest_NQR_line_MHz": 1.83}, "Zn2": {"Vzz_1e21_V_per_m2": -5.74, "asymmetry": 0.95, "isotope": "67Zn", "quadrupole_coupling_size_MHz": 16.9, "highest_NQR_line_MHz": 4.52}, "Ni1": {"Vzz_1e21_V_per_m2": -8.77, "asymmetry": 0.1, "isotope": "61Ni", "quadrupole_coupling_size_MHz": 34.4, "highest_NQR_line_MHz": 17.2}, "Ni2": {"Vzz_1e21_V_per_m2": -7.12, "asymmetry": 0.18, "isotope": "61Ni", "quadrupole_coupling_size_MHz": 27.9, "highest_NQR_line_MHz": 14.0}, "Ni3": {"Vzz_1e21_V_per_m2": -4.58, "asymmetry": 0.64, "isotope": "61Ni", "quadrupole_coupling_size_MHz": 18.0, "highest_NQR_line_MHz": 9.57}, "Sb": {"Vzz_1e21_V_per_m2": -6.66, "asymmetry": 0.24, "Vzz_axis": "towards a neighbouring O", "isotope": "121Sb", "quadrupole_coupling_size_MHz": 87.5, "highest_NQR_line_MHz": 25.9}, "O1": {"Vzz_1e21_V_per_m2": 4.02, "asymmetry": 0.08, "isotope": "17O", "quadrupole_coupling_size_MHz": 2.49, "highest_NQR_line_MHz": 0.746}, "O2": {"Vzz_1e21_V_per_m2": -5.59, "asymmetry": 0.55, "isotope": "17O", "quadrupole_coupling_size_MHz": 3.46, "highest_NQR_line_MHz": 0.986}, "O3": {"Vzz_1e21_V_per_m2": 6.79, "asymmetry": 0.66, "isotope": "17O", "quadrupole_coupling_size_MHz": 4.2, "highest_NQR_line_MHz": 1.18}, "O4": {"Vzz_1e21_V_per_m2": 6.78, "asymmetry": 0.64, "isotope": "17O", "quadrupole_coupling_size_MHz": 4.2, "highest_NQR_line_MHz": 1.18}, "O5": {"Vzz_1e21_V_per_m2": 7.2, "asymmetry": 0.61, "isotope": "17O", "quadrupole_coupling_size_MHz": 4.46, "highest_NQR_line_MHz": 1.26}, "O6": {"Vzz_1e21_V_per_m2": 7.1, "asymmetry": 0.59, "isotope": "17O", "quadrupole_coupling_size_MHz": 4.39, "highest_NQR_line_MHz": 1.24}}}, "ground_state": {"method": "r²SCAN+U", "program": "our DFT code", "energy_above_hull_meV_per_atom": 0, "magnetic_order": "antiferromagnetic"}, "notes_on_the_results": {"notes": ["By Löwdin's projections, Sb's p orbital along the axis of Vzz holds 0.61 electrons, and the two across it 0.60 each on average. These counts move charge from anions to cations, so they compare only between sites with like neighbours, and to about 0.03 electron. In our tests an imbalance of under 0.2 electron followed the gradient poorly.", "The gradient at Ni1, Ni2 and Ni3 is less sure than the known error says. In our repeats of gradients over 0.3 × 10²¹ V/m² that passed our other checks, our DFT code's and VASP's sizes differed by over a quarter at 17 of 48 sites of Ni and 12 of 44 of Ir, against 4% of all others.", "Where the asymmetry is near 1, Vzz's sign and axis say little."]}, "run_times": {"this_property": ["Our DFT code, r²SCAN+U single point with electric field gradients (42 atoms, 96 k-points, spin-polarised): 2.7 min on 16 vCPUs (AMD EPYC).", "Our DFT code, r²SCAN+U single point (42 atoms, 96 k-points, spin-polarised): 4.1 min on 16 vCPUs (AMD EPYC).", "Together these used 1.8 vCPU-hours."]}}